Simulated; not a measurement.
{"formula": "C8H21NO3Se", "space_group": "P-1", "property": "effective masses", "method": {"name": "r²SCAN+rVV10 without spin–orbit coupling or phonons, as the bare bands' conductivity masses, averaged over each edge's carriers at 300 K", "program": "The DFT code and BoltzTraP2 26.3.1"}, "notes": ["A carrier's mass is the harmonic mean over directions.", "The distance to the next band is the least at one k-point, among the states within 0.1 eV of the edge.", "A density-of-states mass gives the effective density of states at 300 K, and can lie under the conductivity mass where a band isn't parabolic.", "Values are capped at 50 mₑ. A heavier mass is only rough, and the interpolation's noise can make it far too light.", "Coordinates of k are in the reciprocal axes of the conventional cell.", "The remaining notes are on the crystal's structure and ground state.", "In a crystal of molecules, the gap in r²SCAN+rVV10 was typically 35 to 45% narrower than by G₀W₀ in our tests."], "structure": {"cell": {"a": 7.646, "b": 8.821, "c": 8.913, "alpha": 81.64, "beta": 65.91, "gamma": 77.74}, "sites": [["C", "2i", 0.0391, 0.353, 0.3279], ["C", "2i", 0.1174, 0.6919, 0.7107], ["C", "2i", 0.2121, 0.0872, 0.3487], ["C", "2i", 0.31, 0.2341, 0.0786], ["C", "2i", 0.2983, 0.3866, 0.9776], ["C", "2i", 0.3348, 0.3219, 0.4785], ["C", "2i", 0.3784, 0.3178, 0.2975], ["C", "2i", 0.4013, 0.9755, 0.3151], ["H", "2i", 0.0055, 0.6517, 0.5388], ["H", "2i", 0.0668, 0.4699, 0.2774], ["H", "2i", 0.077, 0.6996, 0.8418], ["H", "2i", 0.1595, 0.8018, 0.6477], ["H", "2i", 0.1193, 0.0433, 0.3055], ["H", "2i", 0.1579, -0.0127, 0.8402], ["H", "2i", 0.1349, 0.1043, 0.4799], ["H", "2i", 0.1496, 0.4391, -0.0062], ["H", "2i", 0.196, 0.3944, 0.5425], ["H", "2i", 0.2288, 0.1553, 0.0605], ["H", "2i", 0.2446, 0.6008, 0.6688], ["H", "2i", 0.3341, 0.2073, 0.543], ["H", "2i", 0.3796, 0.3619, 0.8483], ["H", "2i", 0.3641, 0.8613, 0.3672], ["H", "2i", 0.3729, 0.4358, 0.2405], ["H", "2i", 0.3646, 0.4721, 1.0037], ["H", "2i", 0.4485, 0.3721, 0.4879], ["H", "2i", 0.4614, 0.1773, 0.0422], ["H", "2i", 0.4879, 0.9653, 0.184], ["H", "2i", 0.491, 0.0069, 0.3705], ["H", "2i", 0.4791, 0.7502, 0.7674], ["O", "2i", 0.1108, 0.0521, 0.7572], ["O", "2i", 0.1627, 0.7173, 0.2683], ["O", "2i", 0.2289, 0.8913, 0.9843], ["N", "2i", 0.2344, 0.2481, 0.2631], ["Se", "2i", 0.069, 0.7904, 0.1309]], "relaxed_in": "r²SCAN+rVV10", "starting_structure": "a measured one from the Crystallography Open Database"}, "values": {"electron_mass_mₑ": 12, "electron_masses_by_direction_mₑ": {"at 4° from [01−1]": 5.2, "at 18° from a": 25, "at 5° from [1−1−1]": "over 50"}, "electron_density_of_states_mass_mₑ": 10, "effective_density_of_conduction_states_at_300_K_per_cm3": 8.3e+20, "conduction_bottom_at": "zone-boundary point k = (0.5, 0.5, 0)", "distance_to_the_next_conduction_band_eV": 0.15, "hole_mass_mₑ": "over 50", "hole_masses_by_direction_mₑ": {"at 17° from the normal to the ac plane": "over 50", "at 17° from a": "over 50", "at 4° from the normal to the ab plane": "over 50"}, "hole_density_of_states_mass_mₑ": 20, "effective_density_of_valence_states_at_300_K_per_cm3": 2.2e+21, "valence_top_at": "zone-boundary point k = (0.5, 0.5, 0.5)", "distance_to_the_next_valence_band_eV": 0.0}, "ground_state": {"method": "r²SCAN+rVV10", "program": "dft", "energy_above_hull_meV_per_atom": 151, "magnetic_order": "none"}, "notes_on_the_results": {"notes": ["Electrons, whose edge lies at the zone-boundary point k = (0.5, 0.5, 0): 5.22 mₑ at 4° from [01−1], 25.0 at 18° from a and 58 at 5° from [1−1−1], with a harmonic mean of 12.1. Their density-of-states mass, with all bands and valleys, is 10.3 mₑ. At the edge's own wavevector, the next band lies 0.34 eV higher. Among the states within 0.1 eV of the edge, that vertical distance falls to about 0.15 eV.", "Holes, whose edge lies at the zone-boundary point k = (0.5, 0.5, 0.5): 53 mₑ at 17° from the normal to the ac plane, 64 at 17° from a and 230 at 4° from the normal to the ab plane, with a harmonic mean of 77. Their density-of-states mass, with all bands and valleys, is 19.8 mₑ. At the edge's own wavevector, the next band lies 0.04 eV lower. Among the states within 0.1 eV of the edge, that vertical distance falls to zero.", "The remaining notes are on the crystal's structure and ground state.", "Its volume ends 6% smaller than in the measured structure from which it began. The calculation leaves out thermal and zero-point expansion."], "on_the_method": {"known_error": "We have no test on crystals of molecules or on bands as narrow as its electrons' and holes', whose masses depend strongly on the functional, and whose real carriers often hop as small polarons."}}, "run_times": {"this_property": ["r²SCAN+rVV10 single point with band energies, 5 runs (68 atoms, 3×3×3 k-mesh): from 13 s (bands at 61 k-points) to 77 s (bands at 320 k-points) on 16 vCPUs, summing to 3.0 min.", "BoltzTraP2, band interpolation and Boltzmann transport (68 atoms, 5 bands, 237 irreducible k-points): 2 s on 4 vCPUs (AMD EPYC).", "Together these used 47 vCPU-minutes."]}}